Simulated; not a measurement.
{"formula": "Ba2Ir2InSn3", "space_group": "Cm", "property": "electric field gradients and quadrupole couplings", "method": {"name": "r²SCAN", "program": "dft", "known_error": "These runs use's own PAW data, which differ from the ground state's."}, "notes": ["The gradients are for atoms at rest. Vzz is the tensor's principal value of largest size. A coupling is the size of eQVzz/h, for the isotope's tabulated quadrupole moment Q (Stone, IAEA, INDC(NDS)-0833, 2021). A site's number counts its element's sites in the structure's order.", "Spin–orbit coupling is left out, which can move the gradients at and beside Ir, In and Sn. In our tests it moved some heavy elements' by next to nothing, and Bi's in Bi₂Se₃ by over half."], "caution": "Some of these results are doubtful; see the notes after them.", "structure": {"cell": {"a": 12.491, "b": 4.422, "c": 7.753, "beta": 90.25}, "sites": [["Ba", "2a", 0, 0, 0], ["Ba", "2a", 0.1048, 0, 0.5031], ["Ir", "2a", 0.271, 0, 0.9985], ["Ir", "2a", 0.8311, 0, 0.5092], ["In", "2a", 0.3868, 0, 0.3053], ["Sn", "2a", 0.3843, 0, 0.6958], ["Sn", "2a", 0.7177, 0, 0.809], ["Sn", "2a", 0.7231, 0, 0.2009]], "relaxed_in": "r²SCAN", "starting_structure": "a calculated one from the Open Quantum Materials Database"}, "values": {"sites": {"Ba1": {"Vzz_1e21_V_per_m2": -12.4, "asymmetry": 0.84, "isotope": "137Ba", "quadrupole_coupling_size_MHz": 70.8, "highest_NQR_line_MHz": 39.3}, "Ba2": {"Vzz_1e21_V_per_m2": -12.6, "asymmetry": 0.78, "isotope": "137Ba", "quadrupole_coupling_size_MHz": 71.9, "highest_NQR_line_MHz": 39.4}, "Ir1": {"Vzz_1e21_V_per_m2": -12.6, "asymmetry": 0.65, "Vzz_axis": "along b", "isotope": "191Ir", "quadrupole_coupling_size_MHz": 249, "highest_NQR_line_MHz": 133}, "Ir2": {"Vzz_1e21_V_per_m2": 9.17, "asymmetry": 0.82, "Vzz_axis": "at 53° to its shortest bond (to Sn)", "isotope": "191Ir", "quadrupole_coupling_size_MHz": 181, "highest_NQR_line_MHz": 100}, "In": {"Vzz_1e21_V_per_m2": 11.2, "asymmetry": 0.13, "isotope": "115In", "quadrupole_coupling_size_MHz": 210, "highest_NQR_line_MHz": 34.9}, "Sn1": {"Vzz_1e21_V_per_m2": 11.8, "asymmetry": 0.07}, "Sn2": {"Vzz_1e21_V_per_m2": 11.3, "asymmetry": 0.46}, "Sn3": {"Vzz_1e21_V_per_m2": 10.9, "asymmetry": 0.4}}}, "ground_state": {"method": "r²SCAN", "program": "dft", "energy_above_hull_meV_per_atom": 4, "magnetic_order": "none"}, "notes_on_the_results": {"notes": ["By Löwdin's projections in the DFT code, Ir1's d orbitals hold 8.23 electrons, and dxy + dx²−y² − (dxz + dyz)/2 − dz² is +0.02, with z along the axis of Vzz; Ir2's d orbitals hold 8.24 electrons, and dxy + dx²−y² − (dxz + dyz)/2 − dz² is −0.10, with z along the axis of Vzz. These counts move charge from anions to cations, so they compare only between sites with like neighbours, and to about 0.03 electron. A positive imbalance makes Vzz more positive, but uneven p orbitals, which aren't counted, often outweigh it.", "The gradient at Ir1 and Ir2 is less sure than the known error says.", "At Ba1, Ba2, In, Sn1, Sn2 and Sn3, a coarser mesh of k-points may change the gradient by up to a quarter, or by 0.04 × 10²¹ V/m² where it is small.", "Where the asymmetry is near 1, Vzz's sign and axis say little."]}, "run_times": {"this_property": ["r²SCAN single point with electric field gradients (8 atoms, 1,920 k-points): 2.0 min on 16 vCPUs (Intel Xeon).", "r²SCAN single point with electric field gradients on a coarser k-mesh as a check (8 atoms, 864 k-points): 1.9 min on 4 vCPUs (Intel Xeon).", "r²SCAN single point (8 atoms, 432 k-points): 20 s on 16 vCPUs (AMD EPYC).", "Together these used 45 vCPU-minutes."]}}